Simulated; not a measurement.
{"formula": "InAsSe3", "space_group": "C2/m", "property": "point defect", "of": {"defect": "Se vacancy", "site": ["Se", "4i", 0.4313, 0, 0.8148]}, "method": {"name": "HSE06 supercell at one k-point, with the atoms held where r²SCAN+rVV10 left them after a search in PBEsol, and corrected for its size", "program": "VASP 6.6.1, with our DFT code for the band gap and the permittivities, and pydefect 0.10.1 for the correction", "known_error": "Seven anion vacancies' levels were 0.5 eV from measured ones on average."}, "caution": "Some of these results are doubtful; see the notes after them.", "values": {"host_band_gap_eV": 0.88, "stable_charges": null, "transition_levels": [{"charges": "+2/+1", "above_valence_band_eV": null, "below_conduction_band_eV": null}, {"charges": "+1/0", "above_valence_band_eV": null, "below_conduction_band_eV": null}]}, "structure": {"cell": {"a": 16.908, "b": 3.679, "c": 10.614, "beta": 117.26}, "sites": [["In", "4i", 0.1568, 0, 0.3894], ["As", "4i", 0.441, 0, 0.2337], ["Se", "4i", 0.1451, 0, 0.9233], ["Se", "4i", 0.3182, 0, 0.4097], ["Se", "4i", 0.4313, 0, 0.8148]], "relaxed_in": "r²SCAN+rVV10", "starting_structure": "a calculated one from the Alexandria database"}, "ground_state": {"method": "r²SCAN+rVV10", "program": "our DFT code", "energy_above_hull_meV_per_atom": 102, "magnetic_order": "none"}, "notes_on_the_results": {"notes": ["Charges from +2 to 0 were calculated, in a supercell of 50 atoms whose images lie 10.6 Å apart. There, at one mean-value k-point, away from Γ, VASP relaxed nine defect structures with PBEsol, and then, with r²SCAN+rVV10, the best at each charge that the defect held. A relaxation stops, often at its first step in the second functional, once it is predicted to gain under 4 meV more in the first or 8 meV in the second, and that gain is counted. One that runs out of steps may have up to 50 meV left. The size correction (after Kumagai and Oba) uses a static permittivity of 5.8 to 12.4 by axis, from our DFT code's perturbation theory with r²SCAN. That functional gives this crystal a direct gap of only 0.45 eV, so the permittivity is a rough one, from a coarse k-mesh that avoids the points of high symmetry. Of two sites it is on the one that is lowest at a charge of +2, by 0.41 eV in PBEsol. Its other charges were started only there, and on another site its levels may differ.", "VASP then ran HSE06 on four of the defect's structures and on the perfect cell, with the atoms held. Those are the states that were stable in r²SCAN or might become so, and the hybrid hasn't tested any other charge. The valence-band top is the perfect cell's highest level, moved by r²SCAN's step from its k-point to the true top, and the gap of 0.9 eV is HSE06's by our DFT code.", "As the Fermi level rises through the gap, the defect's charge seems to go from +2 to +1, then 0. (+2/+1) isn't settled: at a charge of +1, the study in r²SCAN, with self-interaction taken out, traps its electron, and the hybrid binds it less than that study does, and by under 0.6 eV if at all, on a structure from that study. Whatever that state's energy, the charges +2 and 0 cross 0.73 eV above the valence-band top and 0.15 eV below the conduction-band bottom. (+1/0) isn't settled: at a charge of +1, the study in r²SCAN, with self-interaction taken out, traps its electron, and the hybrid binds it less than that study does, and by under 0.6 eV if at all, on a structure from that study. The charge of 0 may not be stable at all, since the state at a charge of +1 may lie lower. No negative state was found to be stable in the gap.", "Counting from the valence-band top, the study from r²SCAN+rVV10's energies, in the same gap, has (+2/+1) at 0.52 eV; (+1/0) at 0.65 eV. That study's energy at a charge of +1 isn't plain r²SCAN's, whose self-interaction tends to spread a carrier. The trapped electron's energy is taken from its orbital, as calculated in the same structure without that carrier. Not all of that study's levels are settled.", "At a charge of +2, its nearest As (at first 2.44 Å away) moves about 0.75 Å outwards, and its 2 nearest In (at first 2.71 Å away) move about 0.15 Å outwards. At a charge of 0, its nearest As (at first 2.44 Å away) moves about 0.1 Å outwards, and its 2 nearest In (at first 2.71 Å away) move by up to 0.4 Å outwards and 0.4 Å inwards.", "With self-interaction taken out, the study in r²SCAN traps an electron 0.36 eV from the conduction-band bottom, at a charge of +1. Methods can differ by half an eV or more on such a carrier, even on one structure.", "It didn't settle on every site, so a lower one may have been missed. No run was made at a negative charge, since the search stops where PBEsol shows no level of the defect's own for more electrons, so such a state isn't ruled out.", "These further numbers aren't settled. A state at a charge of +1 isn't counted, since a carrier is bound less than in r²SCAN with its self-interaction taken out. If it is counted, then by HSE06's own states, at +2, +1 and 0, (+2/+1) lies 0.22 eV below the conduction-band bottom, and (+1/0) lies 0.08 eV below the conduction-band bottom.", "The study in r²SCAN has these doubts, which the hybrid hasn't tested. A separate search, for the crystal's doping limits, found this defect lower, with a formation energy at the valence-band top of 1.82 eV at a charge of −1 and 2.64 eV at −2, though perhaps on another site. So a stable charge or a level may be missing or wrong here.", "The remaining notes are on the crystal's structure and ground state.", "In r²SCAN+rVV10, a gap as narrow as this crystal's is often half the real one, or less."]}, "run_times": {"this_property": ["Our DFT code, r²SCAN single point, 2 runs (10 atoms): 11 s (36 k-points) and 21 s (144 k-points) on 4 vCPUs (AMD EPYC).", "Our DFT code, r²SCAN single point with band energies, 2 runs (10 atoms, 81 k-points): 9 s (bands at 52 k-points) and 15 s (bands at 132 k-points) on 16 vCPUs (AMD EPYC).", "Our DFT code, r²SCAN single point with band energies, 3 runs (10 atoms, 81 k-points, bands at 10 k-points): 13 to 17 s each on 4 vCPUs (AMD EPYC), summing to 44 s.", "Our DFT code, HSE06 single point with band energies (10 atoms, 81 k-points, bands at 8 k-points): 4.2 min on 16 vCPUs (AMD EPYC).", "Our DFT code, r²SCAN single point with band energies (10 atoms, 81 k-points, bands at 4 k-points): 19 s on 4 vCPUs (Intel Xeon).", "Our DFT code, r²SCAN DFPT permittivity and Born charges with their ground state (10 atoms, 36 k-points): 2.7 min on 16 vCPUs (AMD EPYC).", "Our DFT code, r²SCAN DFPT Γ-point phonons with their ground state (10 atoms, 36 k-points): 16 min on 16 vCPUs (Intel Xeon).", "pydefect, finite-size charge corrections, 14 runs: 2 to 7 s each on 4 vCPUs, summing to 41 s.", "Its runs, timed or not, include those on the perfect crystal, and the semilocal search for the defect's structures."]}}